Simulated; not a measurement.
{"formula": "Co3NiAlGe3", "space_group": "R3", "property": "Bader charges", "method": {"name": "r²SCAN, with Bader's analysis of the density", "program": "our DFT code", "known_error": "In our tests on over 100 crystals, our DFT code's and VASP's mean charges of an element differed by 0.01 e in the median, and by about 0.3 e at most, in perchlorates, where our DFT code's match a calculation with all the electrons."}, "notes": ["A Bader charge is not an oxidation state: in a salt it's usually smaller, and in an alloy it also counts how the atoms share the space.", "Our own script averages the atoms' charges, and gives any maximum of the density on a bond between two like atoms of a non-metal or metalloid to those atoms.", "Electrons between the atoms, as in an electride, count as an atom's unless the density has a maximum there.", "The remaining notes are on the crystal's structure and ground state.", "r²SCAN puts the magnetic metals Cr, Fe and Co too low in energy beside many of their compounds, so one that has been made can seem unstable, most of all where that element is among its competing phases."], "structure": {"cell": {"a": 6.422, "c": 8.037}, "sites": [["Co", "9b", 0.0154, 0.2619, 0], ["Ni", "3a", 0, 0, 0.53], ["Al", "3a", 0, 0, 0.2245], ["Ge", "9b", 0.0952, 0.709, 0.4383]], "relaxed_in": "r²SCAN", "starting_structure": "a calculated one, made by putting other elements into a structure from the Materials Project or the Crystallography Open Database and relaxing it with the learned potential PET-OMat"}, "values": {"mean_charges_e": {"Co": -0.56, "Ni": -0.31, "Al": 1.98, "Ge": 0.0}, "mean_basin_volumes_Å3": {"Co": 12.8, "Ni": 11.6, "Al": 5.4, "Ge": 13.5}}, "ground_state": {"method": "r²SCAN", "program": "our DFT code", "energy_above_hull_meV_per_atom": 65, "magnetic_order": "none"}, "run_times": {"this_property": ["Our DFT code, r²SCAN single point with Bader charges (8 atoms, 1,024 k-points): 69 s on 4 vCPUs (AMD EPYC)."]}}